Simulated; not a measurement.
{"formula": "ZnIn8Sn2", "space_group": "C2/m", "property": "optical response and colour of a metal", "method": {"name": "r²SCAN", "program": "dft", "known_error": "In our tests on 21 metals, its reflectance near 633 nm missed the measured one by 4 percentage points in the median, but by 19 to 28 in copper, TiN and AuAl₂, and in an earlier test by 38 in VN."}, "notes": ["The spectrum is that of independent particles, without local fields or spin–orbit coupling. The free electrons' damping isn't calculated, but taken as 0.1 eV. The transitions between bands are smeared by 0.1 eV, and their lifetimes, which would smooth peaks and dips, are left out.", "A reflectance is a flat surface's at normal incidence, and the colour is that of its mirror reflection in daylight. They and ε are means over polarisations. The film is free-standing and has that mean ε, and the sunlight is AM1.5G. The sphere is far smaller than the wavelength, and a value for a range is a mean over photon energy.", "The lowest plasmon is taken as the first energy at which ε₁ rises through zero with an ε₂ under 2, or under 5 if that zero is sharp. The strongest peak of energy loss can lie far higher. Over 8 eV ε₁ often grazes zero, so the plasmon can be many eV wide, and another zero could have counted. Its energy hasn't been tested against measurement.", "The remaining notes are on the crystal's structure and ground state.", "r²SCAN puts grey tin, the reference for Sn, about 0.1 eV per atom too far below white tin, the metal (against the real difference in Mehl et al., arXiv:2010.07168). So a metal's formation energy can be about 0.1 eV too high for each Sn atom, as our fit to measured intermetallics also finds, with a wide scatter. That changes its energy above the hull only where elemental Sn is a competing phase."], "caution": "The crystal's structure or ground state is in some doubt; see the notes after the results.", "structure": {"cell": {"a": 15.879, "b": 5.376, "c": 6.88, "beta": 105.33}, "sites": [["Zn", "2a", 0, 0, 0], ["In", "4i", 0.0851, 0, 0.4161], ["In", "4i", 0.1609, 0, 0.8877], ["In", "4i", 0.2759, 0, 0.3437], ["In", "4i", 0.4622, 0, 0.2598], ["Sn", "4i", 0.3489, 0, 0.8097]], "relaxed_in": "r²SCAN", "starting_structure": "a calculated one from the Alexandria database"}, "values": {"unscreened_plasma_energy_of_free_electrons_eV": 8.04, "least_unscreened_plasma_energy_over_polarisations_eV": 7.48, "polarisation_of_plasmon_and_onset": "in the direction in which the crystal conducts best", "lowest_plasmon_eV": 11.49, "interband_onset_eV": null, "reflectance_percent": {"450 nm": 88, "550 nm": 87, "633 nm": 87, "650 nm": 87}, "permittivity_at_633_nm": {"ε1": -39, "ε2": 21}, "interband_ε2": {"0.5 eV": 192, "0.75 eV": 84, "1 eV": 54, "1.25 eV": 42, "1.5 eV": 35, "2 eV": 19, "3 eV": 5.5, "5 eV": 1.2}, "plasmonic_quality_−ε1/ε2_at_633_nm": 1.9, "colour_CIELAB": {"L*": 95, "a*": 0, "b*": -1, "C*": 1}, "sunlight_absorbed_by_an_opaque_piece_percent": 12, "daylight_through_a_10_nm_film_percent": 13, "width_of_hyperbolic_range_eV": 0.0, "absorption_of_a_small_sphere_in_water_um2_per_um3": {"400 to 700 nm": 4.2, "700 to 1350 nm": 1.2}, "mean_interband_ε2_from_800_to_2500_nm": 68}, "ground_state": {"method": "r²SCAN", "program": "dft", "energy_above_hull_meV_per_atom": 85, "magnetic_order": "none"}, "notes_on_the_results": {"notes": ["The free electrons' plasma energy is 8.04 eV (8.4 along a, 8.2 along b and 7.5 perpendicular to the ab plane). The plasmon is given for light polarised in the direction in which the crystal conducts best. With the transitions between bands, the lowest plasmon lies at 11.49 eV, where that polarisation's ε₁ rises through zero and ε₂, with the free electrons' part, is 0.16.", "For light polarised in the direction in which the crystal conducts best, the ε₂ of the transitions between bands is already over 1 at 0.3 eV, the lowest energy that is looked at, so no onset is given. A clear window, in which it stays under 1 just above the plasmon, is looked for only where the plasmon lies under 5 eV.", "At 633 nm, depending on the polarisation, the reflectance runs from 85 to 88%, a contrast of 3 points.", "The absorption of a small sphere of it in water has no strong, clear peak between 0.5 and 5 eV, but rises to 75 μm² per μm³ by 5 eV. The sphere's plasmon needs ε₁ near −3.5 and a small ε₂.", "The remaining notes are on the crystal's structure and ground state.", "Started from a learned potential's guess instead, DFT relaxes the crystal into another form, with space group C2/m and 26.29 Å³ per atom, which is 31 meV per atom lower, and which the energy above the hull doesn't count."]}, "run_times": {"this_property": ["r²SCAN single point with independent-particle optics (11 atoms, 243 k-points, 154 bands, k·p interpolation between the k-points): 62 s on 16 vCPUs (AMD EPYC)."]}}